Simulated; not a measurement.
{"material": "amorphous Hf₀.₇Ta₀.₃O₂.₁₅ on monolayer MoSe₂", "family": "amorphous insulators on monolayer channels", "design": {"channel": "MoSe2", "host": "Hf", "guest": "Ta", "share": 0.3, "nitrogen": 0}, "what": "one periodic stack of amorphous Hf₀.₇Ta₀.₃O₂.₁₅ and monolayer MoSe₂, with two interfaces", "formula": "Hf28Mo12Ta12H8O90Se24", "method": "A stack is periodic, with one perfect trigonal prismatic sheet of 12 formula units between the two faces of a film of the insulator. The film was melted and quenched alone by the learned potential PET-MAD, with every mass set to 25 u, and four hydrogens on each face, which extra anions balance (two H₂O in an oxide). Restraints kept it within 21 Å, the anions apart, and each hydrogen on an anion near its face. That potential, with D3's dispersion, laid the sheet on the film and set the stack's height. Then r²SCAN+rVV10 relaxed its atoms for up to about eight steps at Γ, and r²SCAN at one other k-point lined up the sheet and the film's middle by the potentials at their atoms. The insulator's edges are medians over 6 cells of the glass alone, which PET-MAD quenched and r²SCAN relaxed. They are from PBE0 with 1/ε∞ of exact exchange, in one snapshot of PET-MAD's zero-point and 300 K vibrations. The sheet is cut from the 2H crystal, as r²SCAN+rVV10 relaxes that. Its edges are the free sheet's in HSE06, each moved as spin–orbit coupling moves r²SCAN's. The code is our DFT code, but for the crystal, the spin–orbit shifts and the glass's ε∞, which are VASP's.", "check_against_measurements": {"summary": "This method failed its check, against 20 barriers for holes by photoemission on MoS₂ and WS₂ of one or more layers. A change of insulator was 1.31 eV off (root mean square), where 0.5 was allowed and predicting no change gives 1.28. The values were 1.0 eV off, and the worst, one each of TiO₂ and ZnO, 2.5 eV. Three changes of channel on silica were 0.95 eV off, against 0.57. Six conduction edges by internal photoemission were from 0.4 eV too low to 1.4 eV too high. These figures are from before hydrogen was tethered to the anions in the melt. The channel's gap, which the barrier for electrons subtracts, is unchecked, as are the density, the permittivity and the bonds.", "properties": {}}, "caveats": ["The barriers rest on the dipoles of the film's faces, which the potential and the assumed amount of hydrogen set, and the standard errors leave that out. The potential feels no long-range field, and nothing keeps a film unpolarised. So a stack's barriers are for the film's middle, between faces whose own can differ by 2 eV. An insulator that is grown on a sheet may meet it quite differently, and its screening of the sheet's gap isn't included.", "A stack has a gap if r²SCAN gives it over 0.3 eV at its one k-point. The others are averaged in, and the mean is unsound if they are the majority.", "By our own rule, a cell is partly crystallised if its cations' strongest Bragg peak is over half a perfect crystal's. Glassy ones have 0.15 to 0.4 of it, and some lie between.", "The hybrid's gaps of these glasses can miss those of real films by about 2 eV either way. Silica's is 9.9 eV against a measured 8.9 (Afanas'ev and Stesmans, 2000).", "The quick quench leaves defects in some films, such as molecules of water, or silicon with under four anions."], "this_stack": {"electron_barrier_ev": 1.019, "hole_barrier_ev": 2.942, "r2scan_gap_at_one_k_point_ev": 2.006}, "mean_of_all_stacks": {"electron_barrier_ev": 1.272, "hole_barrier_ev": 2.693, "percent_with_a_gap": 100.0}, "partly_crystallised": false, "strongest_bragg_peak_of_the_cations": 0.207, "closest_pair_across_without_hydrogen": {"atoms": "Se–O", "angstrom": 2.99}, "hydrogens_on_no_anion": 0, "oxygens_with_two_or_more_hydrogens": 0, "quench_ps": 13.8, "structure_from_learned_potential": {"lattice_angstrom": [[11.46, 0.0, 0.0], [-5.73, 9.924, 0.0], [0.0, 0.0, 26.421]], "sites_fractional": [["Mo", 0.1493, 0.657, 0.064], ["Se", 0.8176, 0.3243, 0.0012], ["Se", 0.8161, 0.3242, 0.1266], ["Mo", 0.3168, 0.9911, 0.0637], ["Se", 0.9841, 0.6582, 0.001], ["Se", 0.9835, 0.6577, 0.1266], ["Mo", 0.1497, 0.1571, 0.0636], ["Se", 0.818, 0.8258, 0.0011], ["Se", 0.8166, 0.8237, 0.1266], ["Mo", 0.3175, 0.4916, 0.0635], ["Se", 0.9815, 0.157, 0.0027], ["Se", 0.9841, 0.1579, 0.1267], ["Mo", 0.4837, 0.8235, 0.0635], ["Se", 0.1498, 0.4905, 0.0012], ["Se", 0.1514, 0.4916, 0.1267], ["Mo", 0.4834, 0.3243, 0.0634], ["Se", 0.1499, 0.9906, 0.0008], ["Se", 0.1503, 0.991, 0.1263], ["Mo", 0.6506, 0.6586, 0.0634], ["Se", 0.3163, 0.324, 0.0007], ["Se", 0.3165, 0.3242, 0.1257], ["Mo", 0.8159, 0.9903, 0.0645], ["Se", 0.4841, 0.6576, 0.0006], ["Se", 0.4839, 0.6576, 0.1261], ["Mo", 0.6497, 0.1577, 0.0636], ["Se", 0.3161, 0.823, 0.0019], ["Se", 0.3172, 0.8246, 0.1262], ["Mo", 0.8182, 0.4917, 0.0637], ["Se", 0.483, 0.1573, 0.0008], ["Se", 0.4834, 0.1584, 0.1263], ["Mo", 0.9836, 0.8239, 0.0638], ["Se", 0.6508, 0.4912, 0.0011], ["Se", 0.6511, 0.4918, 0.1253], ["Mo", 0.9836, 0.3248, 0.0644], ["Se", 0.6507, 0.9911, 0.0011], ["Se", 0.6477, 0.9904, 0.1259], ["O", 0.7036, 0.3793, 0.49], ["O", 0.3403, 0.9586, 0.8903], ["Hf", 0.3244, 0.2396, 0.7643], ["O", 0.9105, 0.6813, 0.3333], ["Ta", 0.7782, 0.3221, 0.5379], ["O", 0.7926, 0.2123, 0.6842], ["O", 0.3593, 0.4182, 0.4539], ["O", 0.0614, 0.3445, 0.7183], ["O", 0.0031, 0.1336, 0.4169], ["O", 0.0011, 0.4362, 0.6291], ["Hf", 0.6951, 0.2809, 0.355], ["O", 0.1419, 0.6677, 0.3292], ["O", 0.2744, 0.3111, 0.6935], ["O", 0.1389, 0.6962, 0.4204], ["Hf", 0.7774, 0.5587, 0.6369], ["Hf", 0.6728, 0.0007, 0.6935], ["O", 0.2892, 0.5631, 0.5138], ["O", 0.1223, 0.0278, 0.4768], ["Hf", 0.7031, 0.9948, 0.5364], ["O", 0.3475, 0.4623, 0.3236], ["O", 0.0706, 0.5659, 0.7366], ["Hf", 0.9021, 0.9223, 0.4539], ["O", 0.8634, 0.0595, 0.7247], ["Hf", 0.604, 0.8585, 0.4056], ["O", 0.4975, 0.6804, 0.4446], ["O", 0.6946, 0.7114, 0.7884], ["O", 0.7472, 0.7965, 0.4027], ["Ta", 0.9234, 0.3883, 0.6912], ["O", 0.4881, 0.4495, 0.7631], ["O", 0.9979, 0.9218, 0.3834], ["O", 0.6591, 0.6449, 0.2974], ["O", 0.2132, 0.09, 0.2982], ["O", 0.3757, 0.9638, 0.3211], ["Ta", 0.3949, 0.8951, 0.616], ["O", 0.3644, 0.0477, 0.5997], ["Hf", 0.8649, 0.8864, 0.7475], ["Hf", 0.3072, 0.8151, 0.3693], ["Hf", 0.5043, 0.2194, 0.637], ["O", 0.5583, 0.9772, 0.7522], ["O", 0.7624, 0.1772, 0.3966], ["O", 0.2662, 0.8688, 0.683], ["Hf", 0.127, 0.5399, 0.474], ["O", 0.6469, 0.137, 0.5043], ["O", 0.7401, 0.9488, 0.6157], ["Ta", 0.9267, 0.9403, 0.6032], ["O", 0.4791, 0.5795, 0.676], ["Hf", 0.9507, 0.5682, 0.3765], ["O", 0.4724, 0.5562, 0.5847], ["O", 0.4089, 0.2156, 0.4881], ["O", 0.909, 0.9626, 0.2968], ["O", 0.9069, 0.3982, 0.3428], ["Ta", 0.1526, 0.4532, 0.7836], ["Ta", 0.0972, 0.7422, 0.7183], ["O", 0.0081, 0.6851, 0.6501], ["O", 0.7796, 0.7367, 0.6191], ["O", 0.51, 0.9359, 0.5618], ["O", 0.525, 0.2828, 0.3192], ["O", 0.2138, 0.1379, 0.8367], ["O", 0.7115, 0.1764, 0.2931], ["O", 0.0366, 0.1719, 0.8977], ["O", 0.6698, 0.2699, 0.5943], ["O", 0.5901, 0.5325, 0.4983], ["Hf", 0.5974, 0.7401, 0.6225], ["Ta", 0.3659, 0.4078, 0.6333], ["O", 0.9694, 0.2014, 0.3283], ["O", 0.7935, 0.0432, 0.2265], ["Hf", 0.0638, 0.0883, 0.3457], ["O", 0.9641, 0.7742, 0.7424], ["Hf", 0.1297, 0.8442, 0.4658], ["O", 0.1835, 0.2261, 0.5338], ["O", 0.2237, 0.855, 0.7743], ["O", 0.0139, 0.141, 0.615], ["O", 0.0837, 0.9487, 0.5799], ["Hf", 0.0596, 0.2944, 0.5583], ["O", 0.1275, 0.1027, 0.7455], ["Hf", 0.2259, 0.9656, 0.8383], ["O", 0.7301, 0.9592, 0.4633], ["Hf", 0.3633, 0.1157, 0.3519], ["O", 0.5242, 0.1969, 0.4066], ["O", 0.168, 0.5681, 0.8383], ["O", 0.4977, 0.828, 0.654], ["O", 0.2509, 0.7245, 0.6016], ["Hf", 0.5159, 0.4585, 0.3033], ["O", 0.4701, 0.9189, 0.4262], ["O", 0.9338, 0.773, 0.4693], ["Ta", 0.0564, 0.1649, 0.8332], ["O", 0.5797, 0.4294, 0.6427], ["O", 0.8438, 0.5192, 0.5755], ["O", 0.0712, 0.3195, 0.4779], ["Hf", 0.4684, 0.0686, 0.4681], ["O", 0.8112, 0.4659, 0.6952], ["Hf", 0.0565, 0.6115, 0.5849], ["O", 0.9618, 0.9479, 0.675], ["Ta", 0.4721, 0.5991, 0.5109], ["O", 0.2132, 0.4019, 0.6089], ["O", 0.2747, 0.961, 0.4087], ["O", 0.0423, 0.8483, 0.8633], ["O", 0.0035, 0.3061, 0.8141], ["Hf", 0.4071, 0.0061, 0.7356], ["Hf", 0.0537, 0.1669, 0.6921], ["Hf", 0.2585, 0.096, 0.5463], ["O", 0.4174, 0.1834, 0.7058], ["O", 0.9196, 0.9858, 0.8137], ["O", 0.5251, 0.4891, 0.3854], ["Hf", 0.8179, 0.7827, 0.3346], ["O", 0.3563, 0.6005, 0.7667], ["O", 0.2315, 0.3448, 0.7986], ["O", 0.5272, 0.0565, 0.6649], ["O", 0.3889, 0.1113, 0.7935], ["Ta", 0.3739, 0.5327, 0.3891], ["O", 0.2491, 0.1937, 0.385], ["O", 0.9486, 0.4424, 0.4378], ["O", 0.6756, 0.929, 0.3351], ["O", 0.4729, 0.4116, 0.232], ["O", 0.5934, 0.7721, 0.5427], ["Hf", 0.5635, 0.3976, 0.4464], ["O", 0.3618, 0.2574, 0.6003], ["Hf", 0.1898, 0.2317, 0.4567], ["Hf", 0.9575, 0.2911, 0.4004], ["O", 0.1071, 0.6892, 0.5146], ["O", 0.7382, 0.453, 0.392], ["O", 0.8521, 0.1921, 0.5524], ["O", 0.8761, 0.9593, 0.5337], ["Ta", 0.5172, 0.6164, 0.7465], ["O", 1.0, 0.4414, 0.5373], ["O", 0.6718, 0.8046, 0.7101], ["O", 0.4155, 0.7147, 0.3647], ["O", 0.1884, 0.4738, 0.4038], ["Ta", 0.7961, 0.077, 0.2969], ["O", 0.2978, 0.9571, 0.5096], ["H", 0.827, 0.9851, 0.2158], ["H", 0.5215, 0.4494, 0.2012], ["H", 0.1981, 0.0398, 0.2674], ["H", 0.1338, 0.6578, 0.2931], ["H", 0.9699, 0.8681, 0.8619], ["H", 0.0987, 0.5401, 0.8636], ["H", 0.7112, 0.6617, 0.8141], ["H", 0.3187, 0.8963, 0.9178]]}, "structure_after_r2scan": {"lattice_angstrom": [[11.46, 0.0, 0.0], [-5.73, 9.924, 0.0], [0.0, 0.0, 26.421]], "sites_fractional": [["Mo", 0.1067, 0.6812, 0.0625], ["Se", 0.774, 0.3482, 0.999], ["Se", 0.7744, 0.349, 0.1248], ["Mo", 0.2746, 0.0166, 0.0624], ["Se", 0.9417, 0.6822, 0.9988], ["Se", 0.9406, 0.682, 0.125], ["Mo", 0.1072, 0.1822, 0.0613], ["Se", 0.7753, 0.85, 0.9989], ["Se", 0.7748, 0.8485, 0.1242], ["Mo", 0.2748, 0.5157, 0.0617], ["Se", 0.9402, 0.1825, 0.9987], ["Se", 0.9421, 0.1831, 0.1246], ["Mo", 0.442, 0.8488, 0.0625], ["Se", 0.1075, 0.5155, 0.999], ["Se", 0.1079, 0.5148, 0.1249], ["Mo", 0.4412, 0.3491, 0.0617], ["Se", 0.1086, 0.0159, 0.9987], ["Se", 0.1074, 0.0162, 0.1248], ["Mo", 0.6077, 0.6822, 0.0615], ["Se", 0.2742, 0.3487, 0.9985], ["Se", 0.2738, 0.3486, 0.1243], ["Mo", 0.7747, 0.0166, 0.0621], ["Se", 0.4413, 0.6827, 0.9989], ["Se", 0.4416, 0.6814, 0.1249], ["Mo", 0.6072, 0.182, 0.062], ["Se", 0.2737, 0.848, 0.0008], ["Se", 0.2745, 0.849, 0.1252], ["Mo", 0.7749, 0.5158, 0.0616], ["Se", 0.4407, 0.182, 0.999], ["Se", 0.4414, 0.1832, 0.1252], ["Mo", 0.9421, 0.849, 0.0617], ["Se", 0.608, 0.5156, 0.9986], ["Se", 0.6092, 0.5167, 0.1241], ["Mo", 0.9409, 0.3486, 0.0619], ["Se", 0.6075, 0.0155, 0.9991], ["Se", 0.6081, 0.0162, 0.1252], ["O", 0.7114, 0.3704, 0.4911], ["O", 0.3661, 0.9525, 0.8874], ["Hf", 0.3382, 0.2325, 0.7647], ["O", 0.9195, 0.6752, 0.3354], ["Ta", 0.7911, 0.3167, 0.5381], ["O", 0.8056, 0.2068, 0.6846], ["O", 0.3699, 0.4126, 0.4547], ["O", 0.0721, 0.3369, 0.7204], ["O", 0.0138, 0.1277, 0.4171], ["O", 0.0165, 0.4294, 0.6305], ["Hf", 0.7059, 0.2758, 0.356], ["O", 0.151, 0.6637, 0.3308], ["O", 0.2862, 0.3051, 0.6939], ["O", 0.1521, 0.6903, 0.422], ["Hf", 0.7903, 0.5536, 0.6373], ["Hf", 0.6876, 0.9961, 0.6924], ["O", 0.3002, 0.5568, 0.5145], ["O", 0.1324, 0.0208, 0.4769], ["Hf", 0.7158, 0.989, 0.5366], ["O", 0.3572, 0.4584, 0.3244], ["O", 0.0809, 0.5598, 0.7371], ["Hf", 0.9134, 0.9156, 0.4535], ["O", 0.876, 0.0532, 0.7253], ["Hf", 0.6157, 0.8539, 0.4061], ["O", 0.5094, 0.6759, 0.4452], ["O", 0.7023, 0.7123, 0.7902], ["O", 0.7574, 0.7909, 0.4022], ["Ta", 0.9366, 0.3836, 0.6922], ["O", 0.5021, 0.443, 0.7626], ["O", 0.0079, 0.917, 0.3828], ["O", 0.6689, 0.6364, 0.2978], ["O", 0.2223, 0.0801, 0.299], ["O", 0.3884, 0.9589, 0.3225], ["Ta", 0.408, 0.8888, 0.6154], ["O", 0.3768, 0.0418, 0.5997], ["Hf", 0.8777, 0.881, 0.7481], ["Hf", 0.3183, 0.8101, 0.3701], ["Hf", 0.5161, 0.2132, 0.6369], ["O", 0.5704, 0.9679, 0.7507], ["O", 0.772, 0.1732, 0.3988], ["O", 0.2787, 0.8604, 0.6826], ["Hf", 0.1388, 0.5348, 0.4751], ["O", 0.6594, 0.1306, 0.5047], ["O", 0.7528, 0.9436, 0.6161], ["Ta", 0.9396, 0.9348, 0.6034], ["O", 0.4922, 0.5733, 0.6763], ["Hf", 0.9602, 0.5638, 0.3791], ["O", 0.4833, 0.5504, 0.5849], ["O", 0.4183, 0.2083, 0.4883], ["O", 0.9186, 0.958, 0.2966], ["O", 0.9176, 0.3945, 0.345], ["Ta", 0.1653, 0.4426, 0.7849], ["Ta", 0.1097, 0.7363, 0.7187], ["O", 0.0203, 0.6796, 0.6502], ["O", 0.7943, 0.732, 0.6184], ["O", 0.5202, 0.9279, 0.5603], ["O", 0.5359, 0.2777, 0.3204], ["O", 0.2332, 0.1333, 0.8365], ["O", 0.7236, 0.1737, 0.2945], ["O", 0.0527, 0.1553, 0.9004], ["O", 0.6815, 0.262, 0.5942], ["O", 0.6014, 0.5268, 0.4983], ["Hf", 0.6108, 0.7333, 0.6229], ["Ta", 0.379, 0.4023, 0.634], ["O", 0.9769, 0.1949, 0.3289], ["O", 0.7923, 0.0325, 0.2263], ["Hf", 0.0734, 0.083, 0.3453], ["O", 0.9759, 0.7687, 0.742], ["Hf", 0.1412, 0.8381, 0.4667], ["O", 0.1943, 0.2188, 0.534], ["O", 0.2362, 0.8496, 0.7739], ["O", 0.0262, 0.1352, 0.6155], ["O", 0.0954, 0.9409, 0.5797], ["Hf", 0.0721, 0.2879, 0.5587], ["O", 0.1419, 0.0958, 0.7454], ["Hf", 0.2466, 0.961, 0.8385], ["O", 0.7423, 0.9537, 0.4636], ["Hf", 0.3737, 0.1099, 0.3527], ["O", 0.5348, 0.1897, 0.4074], ["O", 0.1816, 0.5601, 0.8384], ["O", 0.5103, 0.8215, 0.653], ["O", 0.2635, 0.7182, 0.6014], ["Hf", 0.5234, 0.4507, 0.3035], ["O", 0.481, 0.9131, 0.4273], ["O", 0.9444, 0.7646, 0.4674], ["Ta", 0.0724, 0.1559, 0.8355], ["O", 0.5923, 0.4234, 0.6426], ["O", 0.8555, 0.5108, 0.5763], ["O", 0.0815, 0.3128, 0.4786], ["Hf", 0.4805, 0.0624, 0.4691], ["O", 0.8234, 0.4599, 0.695], ["Hf", 0.0688, 0.6047, 0.5861], ["O", 0.9764, 0.9444, 0.6754], ["Ta", 0.4845, 0.5941, 0.5113], ["O", 0.2265, 0.3959, 0.609], ["O", 0.2843, 0.9545, 0.4093], ["O", 0.0643, 0.847, 0.8643], ["O", 0.019, 0.2948, 0.8169], ["Hf", 0.4202, 0.9987, 0.7346], ["Hf", 0.0668, 0.1602, 0.6927], ["Hf", 0.2705, 0.0903, 0.5466], ["O", 0.4272, 0.1745, 0.705], ["O", 0.9355, 0.9787, 0.8143], ["O", 0.5337, 0.4821, 0.3856], ["Hf", 0.8275, 0.777, 0.3341], ["O", 0.3666, 0.5892, 0.7661], ["O", 0.2468, 0.3376, 0.8001], ["O", 0.5404, 0.0506, 0.664], ["O", 0.4054, 0.1049, 0.7927], ["Ta", 0.3841, 0.5279, 0.3897], ["O", 0.2591, 0.1874, 0.3853], ["O", 0.9593, 0.4363, 0.4399], ["O", 0.6858, 0.925, 0.3357], ["O", 0.4653, 0.3955, 0.2351], ["O", 0.6078, 0.7667, 0.5431], ["Hf", 0.5736, 0.3913, 0.4467], ["O", 0.3743, 0.252, 0.6003], ["Hf", 0.2005, 0.2257, 0.4569], ["Hf", 0.967, 0.2847, 0.4013], ["O", 0.1157, 0.6828, 0.5158], ["O", 0.7478, 0.4475, 0.3939], ["O", 0.8646, 0.1863, 0.5527], ["O", 0.8893, 0.9547, 0.534], ["Ta", 0.5297, 0.6096, 0.7469], ["O", 0.0134, 0.4358, 0.5385], ["O", 0.6865, 0.7962, 0.7083], ["O", 0.4269, 0.71, 0.3654], ["O", 0.1978, 0.4655, 0.4043], ["Ta", 0.8049, 0.0706, 0.2962], ["O", 0.3093, 0.9506, 0.5104], ["H", 0.8247, 0.9755, 0.213], ["H", 0.4338, 0.3978, 0.2017], ["H", 0.207, 0.0303, 0.268], ["H", 0.1406, 0.6543, 0.2947], ["H", 0.987, 0.8589, 0.8646], ["H", 0.118, 0.5411, 0.8653], ["H", 0.713, 0.6776, 0.822], ["H", 0.3456, 0.8982, 0.9176]]}, "definitions": "The barrier for holes is the channel's valence edge less the insulator's, and that for electrons is the insulator's conduction edge less the channel's. By our own rule, the glass's valence edge passes over one filled level for every 20 anions, which in oxides usually puts it 0.2 to 0.7 eV under the highest, and with nitrogen can put it further. Its conduction edge passes over up to as many empty levels that are spread over fewer than ten atoms.", "run_times": ["r²SCAN and HSE06 on the channel in our DFT code, 2 runs (3 to 12 atoms): 10 to 58 s each on 16 vCPUs (AMD EPYC).", "melt, quench and vibrations of the glass with PET-MAD, 6 runs (104 atoms): 1,465 to 3,469 s each on 4 vCPUs (AMD EPYC, Intel Xeon).", "r²SCAN relaxation of the glass in our DFT code, 6 runs (104 atoms): 164 to 480 s each on 16 vCPUs (AMD EPYC).", "levels of the glass in our DFT code, once with HSE06 and twice with dielectric-dependent PBE0, 6 runs (104 atoms): 425 to 805 s each on 16 vCPUs (AMD EPYC, Intel Xeon).", "melt and quench of the film with PET-MAD, 16 runs (138 atoms): 1,386 to 2,705 s each on 4 vCPUs (AMD EPYC, Intel Xeon).", "relaxation of the sheet on the film with PET-MAD and D3, 16 runs (174 atoms): 531 to 1,903 s each on 4 vCPUs (AMD EPYC).", "r²SCAN+rVV10 relaxation of the stack in our DFT code, 16 runs (174 atoms): 108 to 209 s each on 16 vCPUs (AMD EPYC, Intel Xeon)."]}